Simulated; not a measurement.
{"formula": "Ba3Bi2", "space_group": "I-42d", "property": "a calculation that gave no result", "of": {"calculation": "an absorption spectrum with spin–orbit coupling", "settings": {"gap": "HSE06", "wavelength": 589, "thickness": 500}}, "method": {"name": "an absorption spectrum with spin–orbit coupling, for the crystal as relaxed in r²SCAN+rVV10", "program": "dft"}, "notes": ["The remaining notes are on the crystal's structure and ground state.", "The ground state leaves out spin–orbit coupling, which may narrow or close its gap.", "The ground state's band edges weren't searched for again with spin–orbit coupling, so its gap with that may be too wide. The ground state's two gaps alone don't show whether spin–orbit coupling has inverted the bands.", "Without spin–orbit coupling, the gap in r²SCAN+rVV10 of a compound of Pb, Bi or Po can be far wider than the real one, as it is in PbTe and Bi₂Te₃."], "structure": {"cell": {"a": 10.65, "c": 31.948}, "sites": [["Ba", "16e", 0.0685, 0.1814, 0.0663], ["Ba", "16e", 0.0727, 0.1868, 0.3921], ["Ba", "16e", 0.0833, 0.1592, 0.7326], ["Bi", "8c", 0, 0, 0.1654], ["Bi", "8d", 0.3795, 0.25, 0.125], ["Bi", "16e", 0.1405, 0.243, 0.2885]], "relaxed_in": "r²SCAN+rVV10", "starting_structure": "a guess, made by putting other elements into another crystal's structure, and relaxing or resizing it with learned potentials"}, "ground_state": {"method": "r²SCAN+rVV10", "program": "dft", "energy_above_hull_meV_per_atom": 0, "magnetic_order": "none"}, "notes_on_the_results": {"notes": ["With spin–orbit coupling r²SCAN's bands have no gap, against 0.19 eV without it, and a metal's spectrum with the coupling hasn't been set up here."]}, "run_times": {"this_calculation": ["r²SCAN single point (40 atoms, 9 k-points): 68 s on 4 vCPUs (Intel Xeon).", "r²SCAN single point (40 atoms, 32 k-points): 46 s on 16 vCPUs (Intel Xeon).", "r²SCAN single point with band energies, 2 runs (40 atoms, 16 k-points): 29 s (bands at 3 k-points) and 2.3 min (bands at 31 k-points) on 16 vCPUs (Intel Xeon).", "r²SCAN+SOC single point with band energies (40 atoms, 9 k-points, with a search for the band edges over many further k-points): 11 min on 16 vCPUs (Intel Xeon).", "Together these used 4.0 vCPU-hours."]}}